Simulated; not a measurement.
{"formula": "Ta5In", "space_group": "Cmmm", "property": "Bader charges", "method": {"name": "r²SCAN, with Bader's analysis of the density", "program": "our DFT code", "known_error": "In our tests on over 100 crystals, our DFT code's and VASP's mean charges of an element differed by 0.01 e in the median, and by about 0.3 e at most, in perchlorates, where our DFT code's match a calculation with all the electrons."}, "notes": ["Sites are numbered by element in the order of the structure's list, and are given only where an element's atoms differ by 0.05 e or more.", "A Bader charge is not an oxidation state: in a salt it's usually smaller, and in an alloy it also counts how the atoms share the space.", "Our own script averages the atoms' charges, and gives any maximum of the density on a bond between two like atoms of a non-metal or metalloid to those atoms.", "Electrons between the atoms, as in an electride, count as an atom's unless the density has a maximum there.", "The values leave out spin–orbit coupling."], "values": {"mean_charges_e": {"Ta": 0.12, "In": -0.61}, "charges_of_unlike_sites_e": {"Ta1": 0.21, "Ta2": 0.17, "Ta3": 0.03}, "mean_basin_volumes_Å3": {"Ta": 18.1, "In": 20.2}}, "structure": {"cell": {"a": 4.698, "b": 13.771, "c": 3.424}, "sites": [["Ta", "2a", 0, 0, 0], ["Ta", "4i", 0, 0.3238, 0], ["Ta", "4j", 0, 0.1627, 0.5], ["In", "2c", 0.5, 0, 0.5]], "relaxed_in": "r²SCAN", "starting_structure": "a calculated one from the Alexandria database"}, "ground_state": {"method": "r²SCAN", "program": "our DFT code", "energy_above_hull_meV_per_atom": 31, "magnetic_order": "none"}, "run_times": {"this_property": ["Our DFT code, r²SCAN single point with Bader charges (6 atoms, 864 k-points): 30 s on 4 vCPUs (AMD EPYC)."]}}